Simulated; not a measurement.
{"formula": "Ti3MnRu2", "space_group": "P4/mmm", "property": "Bader charges", "method": {"name": "r²SCAN, with Bader's analysis of the density", "program": "our DFT code", "known_error": "In our tests on over 100 crystals, our DFT code's and VASP's mean charges of an element differed by 0.01 e in the median, and by about 0.3 e at most, in perchlorates, where our DFT code's match a calculation with all the electrons."}, "notes": ["Sites are numbered by element in the order of the structure's list, and are given only where an element's atoms differ by 0.05 e or more.", "A Bader charge is not an oxidation state: in a salt it's usually smaller, and in an alloy it also counts how the atoms share the space.", "Our own script averages the atoms' charges, and gives any maximum of the density on a bond between two like atoms of a non-metal or metalloid to those atoms.", "Electrons between the atoms, as in an electride, count as an atom's unless the density has a maximum there.", "The remaining notes are on the crystal's structure and ground state.", "r²SCAN can give a metal moments that are too large, or that the real one lacks, and can choose the wrong order."], "structure": {"cell": {"a": 3.06, "c": 9.234}, "sites": [["Ti", "1a", 0, 0, 0], ["Ti", "2g", 0, 0, 0.331], ["Mn", "1d", 0.5, 0.5, 0.5], ["Ru", "2h", 0.5, 0.5, 0.1661]], "relaxed_in": "r²SCAN", "starting_structure": "a calculated one from the Open Quantum Materials Database"}, "values": {"mean_charges_e": {"Ti": 1.31, "Mn": -0.89, "Ru": -1.52}, "charges_of_unlike_sites_e": {"Ti1": 1.44, "Ti2": 1.24}, "mean_basin_volumes_Å3": {"Ti": 9.8, "Mn": 17.1, "Ru": 20.0}}, "ground_state": {"method": "r²SCAN", "program": "our DFT code", "energy_above_hull_meV_per_atom": 2, "magnetic_order": "antiferromagnetic"}, "run_times": {"this_property": ["Our DFT code, r²SCAN single point with Bader charges (12 atoms, 512 k-points, spin-polarised): 49 s on 16 vCPUs (AMD EPYC)."]}}